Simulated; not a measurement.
{"film": "amorphous HfSiO₄", "guest": "Hf", "charge": "+4", "method": "Plane-wave PAW DFT in our DFT code, at Γ, in fixed periodic cells with one added atom of the guest. Many starts were proposed by a learned potential, and r²SCAN found every structure here, with a cutoff of 330 eV, coarse grids and a held total spin. Energies are single points at those structures, with a free spin and the program's search for lower electronic states, in r²SCAN, r²SCAN+rVV10 and PBEsol at 570 eV, and in HSE06 and DD-PBE0 at 510 eV. (The cutoffs are smooth, and the program's warnings quote their upper ends, 10% higher.) Another method may prefer another site, spin or path than r²SCAN's. DD-PBE0 is PBE0 with 1/ε∞ of exact exchange, here 0.33. A full shell with a wide gap was tested for a magnetic state only in r²SCAN. There is no spin–orbit coupling, and no thermal or zero-point term. A cell's highest filled and lowest empty Kohn–Sham levels are given where they lie at the guest, shifted for its images, which can put them outside the gap.", "cells": "The film is modelled by 6 periodic cells, with no surface, which were chosen from 8 for a low energy, a wide gap and few dangling bonds. First the learned potential PET-MAD-S 1.6 quenched them from the melt at a median rate of about 70 K/ps, with springs to keep hot anions from pairing. r²SCAN, in an earlier build of our DFT code, then aged each by keeping whichever of over 100 local disturbances lowered it, and r²SCAN+rVV10 relaxed it to zero stress. This record uses 3 of them.", "check_against_measurements": "This film and charge haven't been checked. In the method's main check, which it missed, singly charged ions' barriers in SiO₂ and As₂Se₃ were about a quarter too low. Six looser comparisons were from 56% too low to 31% too high, and four disputed or doubtful measurements were missed by factors of 2 to 9.", "known_errors": "Cells' barriers scatter by a median 21% of their mean. A missed chain leaves a barrier too high, and a missed site too low. Searched twice as hard from another seed, 11 barriers under 2.8 eV moved by a mean of 7% (37% at worst). Higher ones are usually too high: 11 moved by a mean of 12% (39% at worst), mostly downwards. The RPA, at r²SCAN's structures, differed from 113 full shells' barriers by a mean of 4%, and VASP's r²SCAN from 14 barriers by 1%. In cells four times as large, 9 barriers at charge +1 moved by a mean of 1.4%, and 3 other saddles weren't found again. Real films have rarer and deeper traps, and other defects, than a few small cells do.", "film_alone": {"atoms_in_a_cell": {"Hf": 18, "O": 72, "Si": 18}, "density_g_per_cm3": 5.52, "r²SCAN_permittivity_at_Γ_as_a_median_of_three_cells": {"static": 8.7, "optical": 3.03}, "gap_at_Γ_eV": {"r²SCAN": 4.81, "r²SCAN+rVV10": 4.77, "PBEsol": 4.25, "HSE06": 5.96, "DD-PBE0": 7.52}}, "definitions": "A cell's barrier is the highest top on the lowest chain of hops found that takes the guest from its lowest site to a site at least 10 Å away, and counts from the lowest site. The search, in r²SCAN, pulled the guest from the low sites in many directions, ran elastic bands between some of them, converged the saddles that mattered, and relaxed to both sides of each. The other methods were run only at the first site and r²SCAN's one or two highest tops, so they can miss their own highest. It's that atom's own barrier, with no field and no other defect. The charge is the whole cell's, and the barrier has no correction for its images. The film's strain energy is that of its atoms as they stand, with the guest taken away, over the untouched film. Its lasting change compares the last site with the first, each emptied and relaxed. Two of the film's atoms count as bonded up to 0.33 Å over their covalent radii's sum, unless both are Si, Ge, B or P and they share two or more N, O or C neighbours. A bond is listed as broken or made only if their distance also changes by over 0.5 Å, and a metal's contacts with metals, Si or Ge aren't listed.", "this_charge's_mean_energy_over_the_stablest_at_mid-gap_eV": {"r²SCAN": 0.0, "HSE06": 0.0}, "mean_barrier_eV": {"r²SCAN": 3.55, "r²SCAN+rVV10": 3.55, "PBEsol": 3.41, "HSE06": 3.54, "DD-PBE0": 3.62}, "methods_spread_percent_of_r²SCAN's": 6, "methods_agree_on_the_cells'_order": false, "rates": {"about": "log₁₀ of the rate a second of such a move, from each method's mean barrier, with an assumed prefactor of 10¹³ a second, no field, and the film and the charge unchanged. An error of 0.2 eV is 1.5 powers of ten at 400 °C.", "100 °C": {"r²SCAN": -34.9, "r²SCAN+rVV10": -34.9, "PBEsol": -33.1, "HSE06": -34.8, "DD-PBE0": -35.9, "r²SCAN's_slowest_and_fastest_cells": [-35.8, -33.3]}, "400 °C": {"r²SCAN": -13.6, "r²SCAN+rVV10": -13.6, "PBEsol": -12.5, "HSE06": -13.5, "DD-PBE0": -14.1, "r²SCAN's_slowest_and_fastest_cells": [-14.1, -12.7]}}, "by_cell": {"cell 1": {"search": "18 paths that a learned potential proposed, 726 pulls (53 of them drawing together atoms of the film that had lost a bond) and 19 bands met 372 sites and 93 converged saddles, in 33,363 force calls, of which the last 7,501 gained little or nothing. It had gone on from a lower site that was found after it first ended.", "barrier_eV": {"r²SCAN": 3.43, "r²SCAN+rVV10": 3.46, "PBEsol": 3.3, "HSE06": 3.37, "DD-PBE0": 3.4}, "r²SCAN": {"lowest_site": {"film's_bonds_changed": {"broken": {"Hf–O": 4, "Si–O": 1}, "made": {"Hf–O": 4, "Si–O": 1}}, "neighbours_Å": "O 1.90, O 2.01, O 2.25, O 2.29, O 2.34, O 2.43, O 2.43", "guest's_Bader_charge_e": 2.73, "cell's_moment_μB": 0, "film's_strain_energy_eV": 9.39, "atoms_within_3.6_Å_of_the_guest_xyz": "O 0.54 0.56 1.73; O 1.51 -0.83 -1.03; O -0.87 0.87 -1.88; O -1.93 -0.88 0.89; O 0.27 -2.08 1.04; O -1.90 1.49 0.31; O 1.59 1.72 -0.65; Si -1.65 2.14 -1.20; Si -1.24 -2.18 1.67; O 0.04 -2.58 -1.66; Si -2.84 0.50 1.25; Si 1.24 -1.74 -2.50; O 3.15 -0.23 1.02; Hf 3.11 0.46 -1.17"}, "highest_top": {"distance_from_the_lowest_site_Å": 3.8, "film's_bonds_changed_since_then": {"broken": {"Hf–O": 4, "Si–O": 2}, "made": {"Hf–O": 4, "Si–O": 1}}, "neighbours_Å": "O 1.98, O 1.99, O 2.04, O 2.13, O 2.22", "guest's_Bader_charge_e": 2.71, "cell's_moment_μB": 0, "lowest_empty_level": {"over_the_film's_valence_edge_eV": 2.21, "share_on_the_guest": 0.6}, "film's_strain_energy_eV": 8.54, "atoms_within_3.6_Å_of_the_guest_xyz": "O -0.45 -0.14 1.92; O 1.97 0.24 -0.06; O 0.36 2.01 0.08; O -1.10 -1.32 -1.27; O 0.53 0.20 -2.15; Si 1.92 1.73 0.72; Si 0.00 -1.31 -2.55; Si 0.91 0.06 2.89; O 1.71 1.35 2.26; Si -2.16 -2.32 -0.44; O 1.14 -2.28 -1.97; O -3.05 -1.19 0.31; O -1.25 -3.00 0.71; O -1.78 2.49 -1.30; Hf -0.17 2.10 -2.71; O 1.82 -1.24 2.64; O -3.00 1.32 1.40"}, "hops": [{"top_eV": 1.25, "neighbours_at_the_top_Å": "O 1.95, O 2.01, O 2.02, O 2.13, O 2.35, O 2.42", "next_site_eV": 0.49, "neighbours_there_Å": "O 1.94, O 1.98, O 2.09, O 2.11, O 2.39, O 2.53, O 2.59", "guest_moves_Å": 0.8, "film's_largest_move_Å": 1.3}, {"top_eV": 1.11, "neighbours_at_the_top_Å": "O 2.00, O 2.02, O 2.19, O 2.22, O 2.31, O 2.61, O 2.63", "next_site_eV": 0.36, "neighbours_there_Å": "O 1.95, O 2.01, O 2.21, O 2.24, O 2.25, O 2.46", "guest_moves_Å": 3.5, "film's_largest_move_Å": 1.4, "lesser_sites_passed": 6}, {"top_eV": 3.43, "neighbours_at_the_top_Å": "O 1.98, O 1.99, O 2.04, O 2.13, O 2.22", "next_site_eV": 0.88, "neighbours_there_Å": "O 2.09, O 2.13, O 2.17, O 2.22, O 2.24, O 2.27, O 2.36, O 2.40", "guest_moves_Å": 4.4, "film's_largest_move_Å": 1.4, "lesser_sites_passed": 2}, {"top_eV": 2.97, "neighbours_at_the_top_Å": "O 2.01, O 2.02, O 2.11, O 2.13, O 2.15, O 2.19", "next_site_eV": 1.19, "neighbours_there_Å": "O 2.00, O 2.12, O 2.12, O 2.25, O 2.27, O 2.28, O 2.36, O 2.36", "guest_moves_Å": 2.9, "film's_largest_move_Å": 1.4, "lesser_sites_passed": 2}, {"top_eV": 2.53, "neighbours_at_the_top_Å": "O 1.97, O 1.98, O 2.08, O 2.20, O 2.23, O 2.33, O 2.56", "next_site_eV": 2.31, "neighbours_there_Å": "O 1.97, O 1.98, O 2.08, O 2.09, O 2.20, O 2.22", "guest_moves_Å": 0.7, "film's_largest_move_Å": 1.5}, {"top_eV": 3.22, "neighbours_at_the_top_Å": "O 2.00, O 2.02, O 2.05, O 2.11, O 2.14, O 2.15, O 2.99", "next_site_eV": 1.89, "neighbours_there_Å": "O 2.04, O 2.07, O 2.09, O 2.10, O 2.11, O 2.19, O 2.26", "guest_moves_Å": 2.3, "film's_largest_move_Å": 2.3, "lesser_sites_passed": 6}], "film's_bonds_changed_at_the_end": {"broken": {"Hf–O": 15, "Si–O": 2}, "made": {"Hf–O": 10, "Si–O": 1}}, "lasting_change_in_the_film_eV": 1.04}}, "cell 2": {"search": "21 paths that a learned potential proposed, 551 pulls and 23 bands met 254 sites and 76 converged saddles, in 23,742 force calls, of which the last 4,813 gained little or nothing. It had gone on from a lower site that was found after it first ended.", "barrier_eV": {"r²SCAN": 3.59, "r²SCAN+rVV10": 3.53, "PBEsol": 3.46, "HSE06": 3.68, "DD-PBE0": 3.77}, "r²SCAN": {"lowest_site": {"film's_bonds_changed": {"broken": {"Hf–O": 5}, "made": {"Hf–O": 3}}, "neighbours_Å": "O 1.97, O 1.97, O 2.23, O 2.24, O 2.26, O 2.27, O 2.52", "guest's_Bader_charge_e": 2.76, "cell's_moment_μB": 0, "film's_strain_energy_eV": 9.06, "atoms_within_3.6_Å_of_the_guest_xyz": "O 1.82 -0.17 0.74; O -0.06 -1.89 -0.57; O -0.18 -0.89 2.04; O -0.01 2.05 0.89; O -2.05 0.85 0.45; O -0.95 0.83 -1.89; O 1.16 -0.23 -2.22; Si -1.50 1.86 1.62; Si -0.29 -0.21 -2.97; Hf 1.76 -1.76 2.10; Si -1.28 -0.50 3.20; O -1.44 1.11 3.04; Hf -2.82 1.55 -1.52; Si -0.06 -3.37 -1.17"}, "highest_top": {"distance_from_the_lowest_site_Å": 3.4, "film's_bonds_changed_since_then": {"broken": {"Hf–O": 6}, "made": {"Hf–O": 9}}, "neighbours_Å": "O 1.94, O 1.99, O 2.20, O 2.32, O 2.44, O 2.64, O 2.85", "guest's_Bader_charge_e": 2.79, "cell's_moment_μB": 0, "lowest_empty_level": {"over_the_film's_valence_edge_eV": 2.49, "share_on_the_guest": 0.64}, "film's_strain_energy_eV": 10.47, "atoms_within_3.6_Å_of_the_guest_xyz": "O 1.05 1.63 0.09; O -0.46 -0.70 -1.80; O -1.29 1.58 -0.83; O 0.34 0.18 2.29; O -0.61 -1.87 1.45; O 1.85 -1.58 -1.04; O -2.65 -0.97 -0.42; Si -0.49 -1.13 2.93; Si 1.97 0.58 2.67; Hf -2.56 -0.04 -2.24; O 2.95 -0.35 1.83; Hf 0.86 -1.68 -2.93; Si 1.80 2.85 0.94"}, "hops": [{"top_eV": 3.59, "neighbours_at_the_top_Å": "O 1.94, O 1.99, O 2.20, O 2.32, O 2.44, O 2.64, O 2.85", "next_site_eV": 0.67, "neighbours_there_Å": "O 1.97, O 2.10, O 2.13, O 2.23, O 2.25, O 2.37", "guest_moves_Å": 4.8, "film's_largest_move_Å": 2.0, "lesser_sites_passed": 7}, {"top_eV": 2.61, "neighbours_at_the_top_Å": "O 1.91, O 2.04, O 2.17, O 2.24, O 2.52", "next_site_eV": 1.96, "neighbours_there_Å": "O 1.95, O 2.02, O 2.03, O 2.27, O 2.39", "guest_moves_Å": 1.5, "film's_largest_move_Å": 1.4}, {"top_eV": 3.45, "neighbours_at_the_top_Å": "O 1.92, O 1.98, O 2.19, O 2.47, O 2.55, O 2.87", "next_site_eV": 1.9, "neighbours_there_Å": "O 2.00, O 2.01, O 2.02, O 2.29, O 2.31, O 2.56", "guest_moves_Å": 2.2, "film's_largest_move_Å": 0.8}, {"top_eV": 2.89, "neighbours_at_the_top_Å": "O 1.90, O 1.96, O 2.13, O 2.17", "next_site_eV": 0.94, "neighbours_there_Å": "O 2.00, O 2.01, O 2.10, O 2.33, O 2.39, O 2.58, O 2.64", "guest_moves_Å": 2.6, "film's_largest_move_Å": 1.5, "lesser_sites_passed": 1}, {"top_eV": 2.56, "neighbours_at_the_top_Å": "O 1.94, O 2.08, O 2.18, O 2.26, O 2.33, O 2.92", "next_site_eV": 0.96, "neighbours_there_Å": "O 2.07, O 2.10, O 2.12, O 2.12, O 2.17, O 2.19, O 2.87", "guest_moves_Å": 3.2, "film's_largest_move_Å": 1.5, "lesser_sites_passed": 3}, {"top_eV": 3.03, "top_is": "the highest point of a pull or a band, as no saddle converged", "neighbours_at_the_top_Å": "O 2.00, O 2.05, O 2.07, O 2.10, O 2.43, O 2.54, O 2.78", "next_site_eV": 0.92, "neighbours_there_Å": "O 1.95, O 2.03, O 2.10, O 2.15, O 2.25, O 2.26, O 2.44", "guest_moves_Å": 2.0, "film's_largest_move_Å": 1.3}], "film's_bonds_changed_at_the_end": {"broken": {"Hf–O": 9}, "made": {"Hf–O": 12}}, "lasting_change_in_the_film_eV": -0.39}}, "cell 3": {"search": "5 paths that a learned potential proposed, 222 pulls and 8 bands met 146 sites and 26 converged saddles, in 10,164 force calls, of which the last 4,857 gained little or nothing.", "barrier_eV": {"r²SCAN": 3.62, "r²SCAN+rVV10": 3.65, "PBEsol": 3.47, "HSE06": 3.57, "DD-PBE0": 3.68}, "r²SCAN": {"lowest_site": {"film's_bonds_changed": {"made": {"Hf–O": 2}}, "neighbours_Å": "O 2.00, O 2.06, O 2.09, O 2.15, O 2.21, O 2.38", "guest's_Bader_charge_e": 2.76, "cell's_moment_μB": 0, "lowest_empty_level": {"over_the_film's_valence_edge_eV": 3.18, "share_on_the_guest": 0.37}, "film's_strain_energy_eV": 7.92, "atoms_within_3.6_Å_of_the_guest_xyz": "O 0.94 -1.21 -1.28; O -0.17 1.23 -1.65; O -1.53 -1.27 -0.64; O 1.14 1.73 0.58; O 0.52 -1.57 1.47; O -2.17 0.72 0.63; Si -2.90 -0.59 -0.05; Hf 0.32 3.20 -0.78; Hf -0.55 -2.50 -2.12; O 3.13 0.16 1.26; Si 2.80 1.71 0.89; Hf 0.41 0.36 -3.40; O -0.77 0.32 3.44"}, "highest_top": {"distance_from_the_lowest_site_Å": 9.4, "film's_bonds_changed_since_then": {"broken": {"Hf–O": 5}, "made": {"Hf–O": 3}}, "neighbours_Å": "O 1.92, O 1.94, O 2.07, O 2.08, O 2.46, O 2.85, O 3.01", "guest's_Bader_charge_e": 2.66, "cell's_moment_μB": 0, "film's_strain_energy_eV": 10.88, "atoms_within_3.6_Å_of_the_guest_xyz": "O -1.65 0.62 -0.77; O 0.79 0.73 -1.61; O -0.13 -1.72 -1.15; O 0.94 0.38 1.82; O 1.23 -1.94 0.89; Si 2.14 -0.74 1.56; O 2.84 -0.11 0.28; Hf -0.41 -0.40 -2.85; O -1.68 -0.18 2.49; Si 1.10 -2.75 -0.60; Si -3.05 1.44 -0.70; Hf -0.29 0.89 3.38"}, "hops": [{"top_eV": 2.5, "neighbours_at_the_top_Å": "O 1.91, O 1.94, O 2.03, O 2.06", "next_site_eV": 0.34, "neighbours_there_Å": "O 2.02, O 2.08, O 2.12, O 2.15, O 2.19, O 2.22", "guest_moves_Å": 3.6, "film's_largest_move_Å": 1.1, "lesser_sites_passed": 2}, {"top_eV": 2.29, "top_is": "the highest point of a pull or a band, as no saddle converged", "neighbours_at_the_top_Å": "O 1.92, O 1.96, O 2.04, O 2.33, O 2.58, O 2.83", "next_site_eV": 0.4, "neighbours_there_Å": "O 2.02, O 2.08, O 2.08, O 2.14, O 2.23, O 2.23", "guest_moves_Å": 0.1, "film's_largest_move_Å": 1.0}, {"top_eV": 2.32, "neighbours_at_the_top_Å": "O 1.96, O 2.03, O 2.11, O 2.16, O 2.24, O 2.27", "next_site_eV": 0.87, "neighbours_there_Å": "O 1.99, O 2.02, O 2.12, O 2.19, O 2.24, O 2.24", "guest_moves_Å": 3.4, "film's_largest_move_Å": 1.7, "lesser_sites_passed": 2}, {"top_eV": 2.42, "neighbours_at_the_top_Å": "O 1.93, O 2.06, O 2.07, O 2.15, O 2.80, O 2.85", "next_site_eV": 1.29, "neighbours_there_Å": "O 1.89, O 2.05, O 2.08, O 2.21, O 2.21, O 2.66", "guest_moves_Å": 2.2, "film's_largest_move_Å": 1.1, "lesser_sites_passed": 3}, {"top_eV": 3.13, "neighbours_at_the_top_Å": "O 1.97, O 2.01, O 2.17, O 2.25, O 2.25", "next_site_eV": 1.68, "neighbours_there_Å": "O 2.03, O 2.06, O 2.07, O 2.12, O 2.24, O 2.32", "guest_moves_Å": 1.5, "film's_largest_move_Å": 2.8, "lesser_sites_passed": 2}, {"top_eV": 3.62, "neighbours_at_the_top_Å": "O 1.92, O 1.94, O 2.07, O 2.08, O 2.46, O 2.85, O 3.01", "next_site_eV": 0.39, "neighbours_there_Å": "O 1.97, O 2.09, O 2.11, O 2.17, O 2.22, O 2.41", "guest_moves_Å": 3.7, "film's_largest_move_Å": 2.1, "lesser_sites_passed": 4}], "film's_bonds_changed_at_the_end": {"broken": {"Hf–O": 4}, "made": {"Hf–O": 3}}, "lasting_change_in_the_film_eV": 0.75}}}, "doubts": ["Some of these results are doubtful; see the notes after them."], "notes_on_the_results": {"doubts": ["In cell 1 the guest leaves the film damaged, so a lower way probably exists, which may be a collective one.", "In cell 3 the guest leaves the film damaged, so a lower way probably exists, which may be a collective one."]}, "run_times": ["further relaxations at one charge, in r²SCAN at the searches' cutoff, in our DFT code, 3 runs (109 atoms): 78 to 96 s each on one H100.", "a stretch of the search for hops, in r²SCAN at the searches' cutoff, in our DFT code, 10 runs (109 atoms): 377 to 1,448 s each on one H100.", "searches for saddles and their ends with a learned potential, and not DFT, 10 runs (109 atoms): 348 to 707 s each on one shared H100.", "saddles from proposed paths, in r²SCAN at the searches' cutoff, in our DFT code, 5 runs (109 atoms): 124 to 267 s each on one H100.", "relaxations of the film with the guest taken out, in r²SCAN at the searches' cutoff, in our DFT code, 5 runs (108 atoms): 292 to 744 s each on 4 vCPUs (AMD EPYC 9755).", "single points in r²SCAN, with the search for lower states, in our DFT code, 14 runs (108 to 109 atoms): 216 to 689 s each on 8 vCPUs (AMD EPYC 9755).", "bands that could complete a lower chain, in r²SCAN at the searches' cutoff, in our DFT code, 3 runs (109 atoms): 29 to 67 s each on one H100.", "single points in r²SCAN, then r²SCAN+rVV10, then PBEsol, with the search for lower states, in our DFT code, 7 runs (109 atoms): 164 to 249 s each on 8 vCPUs (AMD EPYC 9755).", "single points in HSE06, then DD-PBE0, with the search for lower states, in our DFT code, 7 runs (109 atoms): 17 to 28 s each on one H100."]}